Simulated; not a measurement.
{"formula": "Nb3FeB7", "space_group": "Cmcm", "property": "magnetic ground state among collinear orders", "method": {"name": "r²SCAN", "program": "dft", "known_error": "On metals of V to Ni other than oxides and halides in our tests, it told rightly whether a magnet has a net moment or is an antiferromagnet in 82 of 96, made strong magnets' net moments 14% too large on average, and gave moments to 13 of 22 that have no magnetic order. Its competing phases and elements may have used any of our builds. Put on one zero, their energies agreed within 0.13 meV per atom in nine of ten, but about one magnetic run in fifty ended in another state."}, "notes": ["r²SCAN puts the magnetic metals Cr, Fe and Co too low in energy beside many of their compounds, so one that has been made can seem unstable, most of all where that element is among its competing phases."], "values": {"magnetic_order": "none", "kind_of_order_is_decided_in_this_method": true, "net_moment_μB_per_formula_unit": 0.0}, "structure": {"cell": {"a": 3.166, "b": 14.317, "c": 8.772}, "sites": [["Nb", "4c", 0, 0.2479, 0.25], ["Nb", "8f", 0, 0.1067, 0.5542], ["Fe", "4c", 0, 0.0491, 0.25], ["B", "4c", 0, 0.4342, 0.25], ["B", "8f", 0, 0.2728, 0.533], ["B", "8f", 0, 0.3681, 0.6513], ["B", "8f", 0, 0.485, 0.5945]], "relaxed_in": "r²SCAN", "starting_structure": "a calculated one from the Alexandria database"}, "ground_state": {"method": "r²SCAN", "program": "dft", "energy_above_hull_meV_per_atom": 22}, "notes_on_the_results": {"notes": ["No state is clearly lower than this one, of those found from 15 collinear starts."]}}